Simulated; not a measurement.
{"material": "amorphous As₂₈Ge₁₇Se₅₅", "family": "selector and phase-change alloys", "design": {"base": "Se", "second": "As", "second_percent": 28, "third": "Ge", "third_percent": 17, "fourth": null, "fourth_percent": 0}, "nominal_atomic_percent": {"As": 28.0, "Ge": 17.0, "Se": 55.0}, "method": "A learned potential (a NEP) cooled 6 melts of about 100 atoms (starting temperature 1200 K) at 0.7 K/ps, under 0.3 GPa, and another, PET-MAD, annealed them. r²SCAN+rVV10 then relaxed each glass's atoms and volume at 0 K. The melts were cooled under a load, which was chosen to bring six trial glasses near their measured densities. So fast a quench leaves more disorder than a real glass has, and the composition may really crystallise or unmix. VASP then calculated the cells in r²SCAN+rVV10 at one k-point, without spin. A cell counts as relaxed if no force is over 0.15 eV/Å. A learned potential proposes how the ions follow a strain or a field, and directions in which it slides are pinned. That can leave one cell's modulus a fifth too high. The moduli are Voigt's averages, an upper bound. Neighbours are counted within 0.4 Å of the sum of their covalent radii but not across four-membered rings, and their means are over the atoms. The mean bond length averages each kind of bond's median. The formation energy is from the elements' crystals and molecules, whose runs had their own cutoff and k-meshes, with no correction. The electrons' responses are plain r²SCAN's. The spectrum is of independent electrons on a finer mesh, with the empty bands raised by HSE06's shift. Tauc's line is fitted where α is 100,000 to 400,000 per cm. The index is at 1550 nm, from that spectrum alone. The index leaves out the defects' absorption, below the Tauc gap or under 0.25 eV in r²SCAN. A nearly gapless cell's index can be a fifth from the others'.", "check_against_measurements": {"summary": "Against measurements on chalcogenide films and glasses, this method's mean error, and its root-mean-square error in a change, were: density 3% low and 4% (32 cases, and 1 with no value); Young's modulus 14% low and 20% (32 cases); index 7% high and 11% (18 cases); dielectric constant κ 4% high and 24% (8 cases, and 2 with no value); Tauc gap 22% low and 29% (27 cases). Over amorphous materials of all sorts, they were 1% high and 2% for 50 bond lengths, and 1% high and 13% for 53 coordination numbers. Between like materials the Tauc gap did no better than predicting no change. There were too few cases to judge dielectric constant κ. No formation energy or thermal conductivity was compared.", "properties": {"density": {"bar": "met", "least_change_taken_as_resolved": "10%"}, "Young's modulus": {"bar": "missed, with an error in a change of 20%, against a bar of 13% and 44% for predicting no change", "least_change_taken_as_resolved": "22%"}, "refractive index": {"bar": "missed, with an error in a change of 11%, against a bar of 3.5% and 22% for predicting no change", "least_change_taken_as_resolved": "13%"}, "mean bond length": {"bar": "missed, with an error in a change of 2.7% among films, against a bar of 2% and 22% for predicting no change", "least_change_taken_as_resolved": "4%"}, "mean coordination number": {"bar": "missed, with an error in a change of 13% (15% among films), against a bar of 10% and 69% for predicting no change", "least_change_taken_as_resolved": "17%"}}, "failed": {"Tauc gap, between like materials": "an error in a change of 29%, against a bar of 9% and 24% for predicting no change"}}, "remarks": ["Tauc's line is fitted to the cells' mean r²SCAN spectrum of independent electrons, raised by that much, where α is 100,000 to 400,000 cm⁻¹."], "density_g_per_cm3": {"mean": 4.346, "standard_error": 0.039, "cells": 6}, "youngs_modulus_gpa": {"mean": 17.041, "standard_error": 0.803, "cells": 6}, "refractive_index": {"mean": 2.799, "standard_error": 0.039, "cells": 4}, "static_dielectric_constant": {"mean": 10.28, "standard_error": 0.338, "cells": 4}, "tauc_gap_ev": {"mean": 1.489, "standard_error": 0.072, "cells": 4}, "mean_coordination": {"mean": 2.62, "standard_error": 0.005, "cells": 6}, "mean_bond_length_angstrom": {"mean": 2.417, "standard_error": 0.001, "cells": 6}, "formation_energy_ev_per_atom": {"mean": -0.103, "standard_error": 0.003, "cells": 6}, "reuss_lower_bound_on_youngs_modulus_gpa": 15.234, "neighbours": {"As": {"As": {"number": 0.964, "median_distance_angstrom": 2.518}, "Ge": {"number": 0.208, "median_distance_angstrom": 2.475}, "Se": {"number": 1.839, "median_distance_angstrom": 2.422}}, "Ge": {"As": {"number": 0.343, "median_distance_angstrom": 2.475}, "Se": {"number": 3.529, "median_distance_angstrom": 2.383}}, "Se": {"As": {"number": 0.936, "median_distance_angstrom": 2.422}, "Ge": {"number": 1.091, "median_distance_angstrom": 2.383}}}, "spectrum": {"note": "Near and below the gap it includes the defect states that so fast a quench leaves.", "photon_energy_ev": [0.5, 1.0, 1.5, 2.0, 2.5, 3.0, 3.5, 4.0, 4.5], "epsilon_2": [0.0, 0.01, 0.493, 1.822, 4.167, 6.434, 7.749, 8.476, 8.978]}, "notes_on_the_results": {"remarks": ["HSE06's highest filled and lowest empty levels at Γ, which may be a defect's, lie 1.57, 1.41, 1.39, 0.61 eV apart in the cells. It puts the six levels on each side of the gap 0.49 eV further apart, on average, than r²SCAN does.", "The cells' own indices are 2.763, 2.860, 2.867, 2.704, and those cells' mean density is 4.375 g/cm³."]}, "run_times": ["melt and quench on a learned NEP in LAMMPS, and an anneal on PET-MAD-S 1.6, 6 runs (100 atoms): 1,103 to 1,151 s each on 4 vCPUs (AMD EPYC).", "r²SCAN+rVV10 relaxation in VASP, 6 runs (100 atoms): 628 to 1,268 s each on 16 vCPUs (AMD EPYC, Intel Xeon).", "r²SCAN response to a field in VASP, 4 runs (100 atoms): 1,209 to 2,329 s each on 16 vCPUs (AMD EPYC, Intel Xeon).", "r²SCAN+rVV10 force constants in VASP, 4 runs (100 atoms): 415 to 793 s each on 16 vCPUs (AMD EPYC, Intel Xeon).", "r²SCAN+rVV10 elastic constants in VASP, 6 runs (100 atoms): 778 to 972 s each on 16 vCPUs (AMD EPYC, Intel Xeon).", "HSE06 levels in VASP, 4 runs (100 atoms): 146 to 194 s each on 16 vCPUs (AMD EPYC, Intel Xeon).", "r²SCAN optical spectrum in VASP, 4 runs (100 atoms): 339 to 543 s each on 16 vCPUs (AMD EPYC, Intel Xeon)."]}